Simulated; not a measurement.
{"material": "ZrOs₂ on GaN(10-10)", "family": "contacts to nitride semiconductors", "design": {"semiconductor": "GaN", "face": "(10-10)", "contact": "ZrOs2"}, "name": "ZrOs₂ on GaN(10-10)", "semiconductor": "GaN", "semiconductor_face": "(10-10)", "contact": "ZrOs2", "contact_structure": "relaxed from COD 1539255", "contact_space_group": "P6_3/mmc", "spin": "none, so any magnetic order is left out", "terminating_element": null, "segregated_element": null, "method": "Periodic cells of alternating semiconductor and contact, each with two interfaces and its own orientation of the contact, which takes the strain. The learned potential PET-MAD chose each cell's endings and arrangement. Our DFT code then relaxed all but the semiconductor's middle in r²SCAN (PAW, 480 eV). A barrier joins r²SCAN's Fermi level to the bulk's HSE06 band edges through the electrostatic potential in that middle, with spin–orbit coupling in the valence edge. It and the interface energy are means of the cell's two interfaces. The interface energy is against the bulk semiconductor and the strained contact, whose strain energy is the learned potential's, at the chemical potentials given, which are in the middle of any range that is left free, and against the pure element for any added atoms. That with no reservoir has each cell at the potentials that favour it least, of those that the two crystals allow. A relaxation has settled once its forces are under 0.12 eV/Å and the next step promises under 0.03 eV, or once they are under 0.35 eV/Å and two steps have gained under 0.03 eV.", "check_against_measurements": {"summary": "This method failed its comparison with measurements on such contacts. Against published electron barriers of 13 contacts on GaN and AlN, it was 1.16 eV off (root mean square), though studies of n-type and p-type layers differ by more than that among themselves. Within one study, the difference between two contacts was 1.00 eV off, which is worse than the 0.42 eV of predicting none. AlGaN₂, BN, most compounds and interface energies are unchecked. That comparison came before the search was made to favour stoichiometric faces, and a rerun of most of its cases was still worse than predicting none. The calculated gaps of GaN and AlN are 3.15 and 5.61 eV, against a measured 3.43 (Liu et al., MRS Proceedings) and 6.02 (Physical Review B 82, 075208, 2010). So these values are this method's, and aren't known to be a real contact's.", "properties": {}}, "notes": ["every interface is clean and at 0 K; the search lets the outer 3 to 4 Å of each crystal mix, which for a reactive metal can take up most or all of the contact, as that may be only 11 Å thick", "the search is short and can miss the lowest arrangement, and the barriers have no image lowering or band bending", "the k-mesh is shifted to leave out the zone's centre, so states at a band's very edge aren't sampled; a negative barrier means that the Fermi level lies in the band, and its size is rough", "VASP supplied the band edges' small steps from the k-mesh to the true extrema, and the spin–orbit shift", "in choosing the cells, any more or less N than a stoichiometric face has was priced at whichever end of the semiconductor's range of chemical potentials favours it least"], "caution": "Some of these results are doubtful; see the notes after them.", "electron_barrier_eV": 0.87, "hole_barrier_eV": 2.28, "hse06_band_gap_eV": 3.15, "interface_energy_J_per_m2": 1.08, "interface_energy_with_no_reservoir_J_per_m2": 1.5, "values_are": "means over the cells", "cells_without_a_result": 0, "barrier_standard_error_eV": 0.27, "barrier_standard_error_is": "from the 0.27 eV by which such a contact's cells usually scatter", "chemical_potentials_against_the_elements_eV": {"Ga": -0.65, "N": -0.65, "Zr": -0.65, "Os": -0.32}, "cells": [{"contact_face": "(0001)", "contact_strains_percent": [6.2, -0.1], "area_angstrom2": 49.7, "formula": "Ga44N45Os34Zr20", "electron_barrier_eV": 0.87, "hole_barrier_eV": 2.28, "interface_energy_J_per_m2": 1.08, "rough_electron_barriers_at_the_semiconductors_upper_and_lower_faces_from_the_field_in_its_middle_eV": [1.12, 0.62], "k_mesh": [6, 4, 1], "largest_force_eV_per_angstrom": 0.099, "relaxation_settled": true, "thickest_mixed_layer_angstrom": 2.1, "contact_atoms": 54, "contact_atoms_over_3.6_angstrom_from_the_semiconductors": 38, "structure_from_the_learned_potential": {"lattice_angstrom": [[0.0, 5.194, 0.0], [-9.565, 0.0, 0.0], [4.69, 1.888, 39.787]], "species": ["Os", "Os", "Os", "Os", "Os", "Os", "Zr", "Zr", "Os", "Os", "Zr", "Zr", "N", "N", "N", "Ga", "Ga", "N", "Ga", "Ga", "Ga", "N", "N", "N", "N", "N", "Ga", "Ga", "Ga", "Ga", "N", "Ga", "N", "Ga", "N", "Ga", "N", "Ga", "N", "Ga", "N", "Ga", "N", "Ga", "N", "Ga", "N", "Ga", "N", "Ga", "N", "Ga", "N", "Ga", "N", "Ga", "N", "Ga", "N", "Ga", "N", "Ga", "N", "Ga", "N", "Ga", "N", "Ga", "N", "Ga", "N", "Ga", "N", "Ga", "N", "Ga", "N", "Ga", "Ga", "Ga", "N", "N", "N", "N", "Ga", "N", "Ga", "Ga", "N", "N", "Ga", "Ga", "N", "N", "Ga", "N", "N", "Ga", "Ga", "N", "Zr", "Zr", "Os", "Ga", "Zr", "Os", "Zr", "Os", "Os", "Os", "Os", "Os", "Os", "Zr", "Zr", "Os", "Os", "Zr", "Zr", "Os", "Os", "Os", "Os", "Os", "Os", "Zr", "Zr", "Os", "Os", "Zr", "Zr", "Os", "Os", "Os", "Os", "Os", "Os", "Zr", "Zr", "Os", "Os", "Zr", "Zr"], "cartesian_positions_angstrom": [[-5.502, 5.189, -12.84], [-3.209, 1.236, -12.807], [-5.535, 2.476, -12.762], [-8.091, 3.769, -12.709], [-0.761, 5.038, -12.697], [-0.732, 2.517, -12.64], [-3.104, 3.845, -11.353], [-8.081, 1.009, -10.902], [-6.457, 3.897, -10.803], [-1.637, 1.228, -10.538], [-4.673, 1.07, -10.319], [-9.549, 3.546, -9.712], [-3.042, 5.046, -9.433], [-9.566, 0.445, -9.382], [-6.434, 0.489, -9.252], [-2.903, 2.817, -8.967], [-6.691, 2.504, -8.914], [-9.558, 3.298, -7.484], [-9.558, 0.103, -7.423], [-3.162, 5.166, -7.41], [-6.399, 5.139, -7.378], [-6.401, 3.196, -7.195], [-3.177, 3.237, -7.168], [-4.772, 0.605, -6.506], [-1.59, 0.666, -6.495], [-7.981, 0.656, -6.462], [-1.522, 2.617, -6.421], [-8.05, 2.611, -6.397], [-4.784, 2.546, -6.375], [-4.778, -0.01, -4.603], [-4.784, 3.231, -4.578], [-1.591, 0.01, -4.608], [-1.577, 3.245, -4.601], [-7.976, 0.008, -4.594], [-7.987, 3.248, -4.589], [-6.377, 2.599, -3.682], [-6.377, 0.642, -3.682], [-3.188, 2.599, -3.682], [-3.188, 0.642, -3.682], [0.0, 2.599, -3.682], [0.0, 0.642, -3.682], [-3.188, 0.002, -1.841], [-3.188, 3.239, -1.841], [0.0, 0.002, -1.841], [0.0, 3.239, -1.841], [-6.377, 0.002, -1.841], [-6.377, 3.239, -1.841], [-4.783, 2.599, -0.92], [-4.783, 0.642, -0.92], [-1.594, 2.599, -0.92], [-1.594, 0.642, -0.92], [-7.971, 2.599, -0.92], [-7.971, 0.642, -0.92], [-1.594, 0.002, 0.92], [-1.594, 3.239, 0.92], [-7.971, 0.002, 0.92], [-7.971, 3.239, 0.92], [-4.783, 0.002, 0.92], [-4.783, 3.239, 0.92], [-3.188, 2.599, 1.841], [-3.188, 0.642, 1.841], [0.0, 2.599, 1.841], [0.0, 0.642, 1.841], [-6.377, 2.599, 1.841], [-6.377, 0.642, 1.841], [0.0, 0.002, 3.682], [0.0, 3.239, 3.682], [-6.377, 0.002, 3.682], [-6.377, 3.239, 3.682], [-3.188, 0.002, 3.682], [-3.188, 3.239, 3.682], [-1.595, 2.601, 4.601], [-1.6, 0.641, 4.612], [-7.971, 2.599, 4.584], [-7.971, 0.644, 4.602], [-4.78, 2.597, 4.583], [-4.779, 0.642, 4.604], [-7.961, 5.201, 6.434], [-4.774, 5.198, 6.435], [-1.615, 5.196, 6.443], [-4.773, 3.244, 6.418], [-7.97, 3.244, 6.424], [-1.599, 3.236, 6.463], [-0.016, 0.648, 7.336], [-6.369, 2.604, 7.317], [-6.358, 0.653, 7.352], [-9.543, 2.601, 7.341], [-3.21, 2.599, 7.354], [-3.196, 0.641, 7.418], [-6.359, 3.291, 9.116], [0.002, 5.216, 9.148], [-6.345, 5.23, 9.192], [-9.489, 3.266, 9.195], [-3.272, 3.252, 9.207], [-3.247, 5.217, 9.273], [-7.979, 0.71, 9.964], [-1.585, 0.551, 10.186], [-4.907, 2.659, 10.222], [-7.858, 2.731, 10.232], [-4.805, 0.663, 10.247], [-1.588, 2.674, 10.308], [-8.12, 0.403, 11.999], [-1.466, 0.207, 12.299], [-3.379, 3.29, 12.423], [-4.879, 0.634, 12.422], [-6.597, 3.084, 12.494], [-0.229, 3.03, 13.151], [-2.564, 1.721, 14.375], [-7.327, 1.722, 14.536], [-0.074, 0.477, 14.58], [-7.311, 4.444, 14.574], [-4.841, 3.078, 14.559], [-2.535, 4.348, 14.588], [-0.1, 3.084, 16.102], [-4.88, 0.496, 15.898], [-1.723, 0.511, 16.635], [-6.454, 3.086, 16.643], [-3.276, 3.072, 17.114], [-8.02, 0.493, 17.192], [-0.832, 4.351, 18.698], [-5.604, 1.729, 18.687], [-0.836, 1.862, 18.718], [-5.601, 4.442, 18.683], [-8.136, 3.094, 18.718], [-3.358, 0.492, 18.684], [-3.275, 3.098, 20.215], [-8.051, 0.497, 20.242], [-1.73, 0.499, 20.783], [-6.461, 3.095, 20.777], [-0.132, 3.094, 21.327], [-4.905, 0.499, 21.334], [-4.826, 3.091, 22.869], [-0.051, 0.496, 22.864], [-2.572, 1.85, 22.873], [-7.334, 4.45, 22.862], [-2.574, 4.333, 22.874], [-7.34, 1.751, 22.87], [-0.135, 3.098, 24.364], [-4.894, 0.494, 24.417], [-1.739, 0.497, 24.935], [-6.409, 3.084, 24.957], [-3.288, 3.088, 25.605], [-8.046, 0.491, 25.45]]}, "structure_relaxed_in_r2scan": {"lattice_angstrom": [[0.0, 5.194, 0.0], [-9.565, 0.0, 0.0], [4.661, 1.831, 39.775]], "species": ["Os", "Os", "Os", "Os", "Os", "Os", "Zr", "Zr", "Os", "Os", "Zr", "Zr", "N", "N", "N", "Ga", "Ga", "N", "Ga", "Ga", "Ga", "N", "N", "N", "N", "N", "Ga", "Ga", "Ga", "Ga", "N", "Ga", "N", "Ga", "N", "Ga", "N", "Ga", "N", "Ga", "N", "Ga", "N", "Ga", "N", "Ga", "N", "Ga", "N", "Ga", "N", "Ga", "N", "Ga", "N", "Ga", "N", "Ga", "N", "Ga", "N", "Ga", "N", "Ga", "N", "Ga", "N", "Ga", "N", "Ga", "N", "Ga", "N", "Ga", "N", "Ga", "N", "Ga", "Ga", "Ga", "N", "N", "N", "N", "Ga", "N", "Ga", "Ga", "N", "N", "Ga", "Ga", "N", "N", "Ga", "N", "N", "Ga", "Ga", "N", "Zr", "Zr", "Os", "Ga", "Zr", "Os", "Zr", "Os", "Os", "Os", "Os", "Os", "Os", "Zr", "Zr", "Os", "Os", "Zr", "Zr", "Os", "Os", "Os", "Os", "Os", "Os", "Zr", "Zr", "Os", "Os", "Zr", "Zr", "Os", "Os", "Os", "Os", "Os", "Os", "Zr", "Zr", "Os", "Os", "Zr", "Zr"], "cartesian_positions_angstrom": [[-5.509, 5.205, -12.824], [-3.246, 1.283, -12.832], [-5.557, 2.515, -12.755], [-8.106, 3.819, -12.737], [-0.767, 5.086, -12.708], [-0.767, 2.562, -12.648], [-3.091, 3.859, -11.376], [-8.113, 1.0, -10.898], [-6.485, 3.928, -10.805], [-1.611, 1.23, -10.559], [-4.665, 1.022, -10.323], [-9.54, 3.534, -9.705], [-3.086, 5.056, -9.42], [-9.583, 0.407, -9.36], [-6.458, 0.487, -9.251], [-2.902, 2.845, -8.985], [-6.636, 2.488, -8.93], [-9.552, 3.295, -7.458], [-9.563, 0.092, -7.412], [-3.173, 5.169, -7.406], [-6.403, 5.145, -7.38], [-6.392, 3.216, -7.19], [-3.175, 3.239, -7.163], [-4.781, 0.615, -6.488], [-1.593, 0.667, -6.481], [-7.983, 0.663, -6.448], [-1.52, 2.617, -6.428], [-8.039, 2.617, -6.407], [-4.783, 2.558, -6.377], [-4.78, -0.008, -4.611], [-4.783, 3.235, -4.564], [-1.592, 0.007, -4.616], [-1.577, 3.246, -4.589], [-7.977, 0.007, -4.603], [-7.986, 3.248, -4.578], [-6.377, 2.599, -3.682], [-6.377, 0.642, -3.682], [-3.188, 2.599, -3.682], [-3.188, 0.642, -3.682], [0.0, 2.599, -3.682], [0.0, 0.642, -3.682], [-3.188, 0.002, -1.841], [-3.188, 3.239, -1.841], [0.0, 0.002, -1.841], [0.0, 3.239, -1.841], [-6.377, 0.002, -1.841], [-6.377, 3.239, -1.841], [-4.783, 2.599, -0.92], [-4.783, 0.642, -0.92], [-1.594, 2.599, -0.92], [-1.594, 0.642, -0.92], [-7.971, 2.599, -0.92], [-7.971, 0.642, -0.92], [-1.594, 0.002, 0.92], [-1.594, 3.239, 0.92], [-7.971, 0.002, 0.92], [-7.971, 3.239, 0.92], [-4.783, 0.002, 0.92], [-4.783, 3.239, 0.92], [-3.188, 2.599, 1.841], [-3.188, 0.642, 1.841], [0.0, 2.599, 1.841], [0.0, 0.642, 1.841], [-6.377, 2.599, 1.841], [-6.377, 0.642, 1.841], [0.0, 0.002, 3.682], [0.0, 3.239, 3.682], [-6.377, 0.002, 3.682], [-6.377, 3.239, 3.682], [-3.188, 0.002, 3.682], [-3.188, 3.239, 3.682], [-1.598, 2.599, 4.609], [-1.601, 0.641, 4.603], [-7.97, 2.597, 4.591], [-7.969, 0.643, 4.593], [-4.78, 2.596, 4.592], [-4.779, 0.641, 4.597], [-7.958, 5.198, 6.438], [-4.78, 5.195, 6.443], [-1.62, 5.194, 6.449], [-4.775, 3.242, 6.414], [-7.967, 3.244, 6.416], [-1.607, 3.236, 6.456], [-0.013, 0.647, 7.315], [-6.369, 2.602, 7.336], [-6.362, 0.652, 7.351], [-9.546, 2.596, 7.334], [-3.219, 2.597, 7.373], [-3.204, 0.638, 7.408], [-6.357, 3.286, 9.12], [0.008, 5.209, 9.142], [-6.351, 5.225, 9.218], [-9.496, 3.26, 9.166], [-3.29, 3.243, 9.218], [-3.272, 5.207, 9.282], [-7.988, 0.704, 9.98], [-1.59, 0.566, 10.144], [-4.927, 2.648, 10.278], [-7.87, 2.724, 10.24], [-4.815, 0.656, 10.275], [-1.578, 2.655, 10.28], [-8.153, 0.406, 12.024], [-1.451, 0.234, 12.259], [-3.34, 3.286, 12.416], [-4.908, 0.605, 12.512], [-6.662, 3.062, 12.503], [-0.278, 3.046, 13.159], [-2.542, 1.738, 14.386], [-7.336, 1.728, 14.567], [-0.094, 0.463, 14.559], [-7.31, 4.434, 14.584], [-4.884, 3.067, 14.524], [-2.555, 4.346, 14.578], [-0.079, 3.088, 16.107], [-4.828, 0.509, 15.867], [-1.617, 0.533, 16.623], [-6.451, 3.097, 16.65], [-3.236, 3.108, 17.102], [-7.977, 0.506, 17.175], [-0.815, 4.346, 18.708], [-5.579, 1.733, 18.689], [-0.849, 1.853, 18.706], [-5.614, 4.455, 18.678], [-8.137, 3.091, 18.72], [-3.337, 0.491, 18.66], [-3.282, 3.112, 20.213], [-8.068, 0.503, 20.238], [-1.764, 0.527, 20.778], [-6.465, 3.102, 20.765], [-0.141, 3.105, 21.307], [-4.91, 0.511, 21.317], [-4.827, 3.08, 22.857], [-0.043, 0.501, 22.831], [-2.558, 1.849, 22.885], [-7.314, 4.468, 22.863], [-2.553, 4.325, 22.866], [-7.344, 1.752, 22.852], [-0.086, 3.104, 24.352], [-4.812, 0.487, 24.407], [-1.607, 0.48, 24.905], [-6.341, 3.088, 24.936], [-3.266, 3.098, 25.613], [-7.98, 0.498, 25.436]]}}], "notes_on_the_results": {"notes": ["in its cell the two crystals have mixed, so the interface isn't abrupt: the barrier there is that of the mixed layer found, and not of the contact's own crystal and face, and the interface energy includes the heat of that reaction, as far as this thin cell and short search let it go", "the search could add or remove atoms at the chemical potentials given, as if from a reservoir, and the interface energy includes what that gained; had the two crystals been their only source, with pure elements left over, the same cells would give 1.50 J/m², or less if those elements reacted in turn"]}, "run_times": ["structure search with the learned potential PET-MAD (143 atoms): 742 s on 16 vCPUs (Intel Xeon).", "r²SCAN relaxation in our DFT code (143 atoms): 347 s on 16 vCPUs (AMD EPYC).", "r²SCAN single point in our DFT code (143 atoms): 1,916 s on 16 vCPUs (Intel Xeon)."]}